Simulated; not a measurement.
{"formula": "CaPt2SnSb", "space_group": "P2_1/m", "property": "electric field gradients and quadrupole couplings", "method": {"name": "r²SCAN", "program": "dft", "known_error": "These runs use's own PAW data, which differ from the ground state's."}, "notes": ["The gradients are for atoms at rest. Vzz is the tensor's principal value of largest size. A coupling is the size of eQVzz/h, for the isotope's tabulated quadrupole moment Q (Stone, IAEA, INDC(NDS)-0833, 2021). A site's number counts its element's sites in the structure's order.", "Spin–orbit coupling is left out, which can move the gradients at and beside Pt, Sn and Sb. In our tests it moved some heavy elements' by next to nothing, and Bi's in Bi₂Se₃ by over half."], "caution": "Some of these results are doubtful; see the notes after them.", "values": {"sites": {"Ca": {"Vzz_1e21_V_per_m2": 1.43, "asymmetry": 0.93, "isotope": "43Ca", "quadrupole_coupling_size_MHz": 1.41, "highest_NQR_line_MHz": 0.274}, "Pt1": {"Vzz_1e21_V_per_m2": -4.86, "asymmetry": 0.65, "Vzz_axis": "along c (towards a neighbouring Sb)"}, "Pt2": {"Vzz_1e21_V_per_m2": -9.17, "asymmetry": 0.34, "Vzz_axis": "along b"}, "Sn": {"Vzz_1e21_V_per_m2": -9.02, "asymmetry": 0.18}, "Sb": {"Vzz_1e21_V_per_m2": 3.17, "asymmetry": 0.25, "isotope": "121Sb", "quadrupole_coupling_size_MHz": 41.6, "highest_NQR_line_MHz": 12.3}}}, "structure": {"cell": {"a": 4.63, "b": 4.536, "c": 10.666, "beta": 93.24}, "sites": [["Ca", "2e", 0.2401, 0.25, 0.2405], ["Pt", "2e", 0.2695, 0.25, 0.6311], ["Pt", "2e", 0.81, 0.25, 0.0035], ["Sn", "2e", 0.7528, 0.25, 0.5026], ["Sb", "2e", 0.2941, 0.25, 0.875]], "relaxed_in": "r²SCAN", "starting_structure": "a calculated one from the Open Quantum Materials Database"}, "ground_state": {"method": "r²SCAN", "program": "dft", "energy_above_hull_meV_per_atom": 79, "magnetic_order": "none"}, "notes_on_the_results": {"notes": ["By Löwdin's projections in the DFT code, Pt1's d orbitals hold 9.11 electrons, and dxy + dx²−y² − (dxz + dyz)/2 − dz² is −0.04, with z along the axis of Vzz; Pt2's d orbitals hold 9.14 electrons, and dxy + dx²−y² − (dxz + dyz)/2 − dz² is +0.02, with z along the axis of Vzz. These counts move charge from anions to cations, so they compare only between sites with like neighbours, and to about 0.03 electron. A positive imbalance makes Vzz more positive, but uneven p orbitals, which aren't counted, often outweigh it.", "The gradient at Pt1 and Pt2 is what is left of large parts that cancel.", "At Ca, Sn and Sb, a coarser mesh of k-points may change the gradient by up to a quarter, or by 0.04 × 10²¹ V/m² where it is small.", "We haven't compared a gradient at Pt1 and Pt2 with measurement, so the known error doesn't cover it.", "Where the asymmetry is near 1, Vzz's sign and axis say little."]}, "run_times": {"this_property": ["r²SCAN single point with electric field gradients (10 atoms, 1,872 k-points): 68 s on 16 vCPUs (Intel Xeon).", "r²SCAN single point with electric field gradients on a coarser k-mesh as a check (10 atoms, 864 k-points): 2.0 min on 4 vCPUs (Intel Xeon).", "r²SCAN single point (10 atoms, 432 k-points): 34 s on 16 vCPUs (Intel Xeon).", "Together these used 35 vCPU-minutes."]}}